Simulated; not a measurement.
{"formula": "C7H8N2O3S", "space_group": "P-1", "property": "effective masses", "method": {"name": "r²SCAN+rVV10 without spin–orbit coupling or phonons, as the bare bands' conductivity masses, averaged over each edge's carriers at 300 K", "program": "The DFT code and BoltzTraP2 26.3.1"}, "notes": ["A carrier's mass is the harmonic mean over directions.", "The distance to the next band is the least at one k-point, among the states within 0.1 eV of the edge.", "A density-of-states mass gives the effective density of states at 300 K, and can lie under the conductivity mass where a band isn't parabolic.", "Values are capped at 50 mₑ. A heavier mass is only rough, and the interpolation's noise can make it far too light.", "Coordinates of k are in the reciprocal axes of the conventional cell.", "The remaining notes are on the crystal's structure and ground state.", "In a crystal of molecules, the gap in r²SCAN+rVV10 was typically 35 to 45% narrower than by G₀W₀ in our tests."], "caution": "Some of these results are doubtful; see the notes after them.", "values": {"electron_mass_mₑ": 7.9, "electron_masses_by_direction_mₑ": {"at 3° from a": 3.2, "at 4° from c": 26, "at 2° from the normal to the ac plane": 37}, "electron_density_of_states_mass_mₑ": 10, "effective_density_of_conduction_states_at_300_K_per_cm3": 8.5e+20, "conduction_bottom_at": "near k = (−0.01, 0.21, 0.14)", "distance_to_the_next_conduction_band_eV": 0.11, "hole_mass_mₑ": 29, "hole_masses_by_direction_mₑ": {"at 8° from [111]": 20, "at 13° from [1−10]": 27, "at 18° from c": "over 50"}, "hole_density_of_states_mass_mₑ": 16, "effective_density_of_valence_states_at_300_K_per_cm3": 1.6e+21, "valence_top_at": "near k = (−0.22, 0.38, 0.2)", "distance_to_the_next_valence_band_eV": 0.05}, "structure": {"cell": {"a": 7.041, "b": 8.142, "c": 8.085, "alpha": 117.26, "beta": 92.41, "gamma": 103.19}, "sites": [["C", "2i", 0.1264, 0.408, 0.1823], ["C", "2i", 0.1518, 0.6055, 0.2586], ["C", "2i", 0.1779, 0.3444, 0.3047], ["C", "2i", 0.2233, 0.7315, 0.4498], ["C", "2i", 0.2503, 0.4677, 0.4955], ["C", "2i", 0.2724, 0.6629, 0.5706], ["C", "2i", 0.2928, 0.3595, 0.5935], ["H", "2i", 0.0691, 0.3085, 0.0345], ["H", "2i", 0.1122, 0.6622, 0.1682], ["H", "2i", 0.2371, 0.8833, 0.5039], ["H", "2i", 0.3259, 0.7594, 0.7199], ["H", "2i", 0.321, 0.1294, 0.9147], ["H", "2i", 0.4197, 0.2794, 0.8319], ["H", "2i", 0.4556, 0.8704, 0.1438], ["H", "2i", 0.5166, 0.3224, 0.0454], ["O", "2i", 0.0371, 0.0109, 0.7917], ["O", "2i", 0.2989, 0.0279, 0.1408], ["O", "2i", 0.3637, 0.4412, 0.7652], ["N", "2i", 0.25, 0.1689, 0.4808], ["N", "2i", 0.4507, 0.2138, 0.9106], ["S", "2i", 0.1652, 0.1103, 0.2681]], "relaxed_in": "r²SCAN+rVV10", "starting_structure": "a measured one from the Crystallography Open Database"}, "ground_state": {"method": "r²SCAN+rVV10", "program": "dft", "energy_above_hull_meV_per_atom": 201, "magnetic_order": "none"}, "notes_on_the_results": {"notes": ["Holes, whose edge lies at a point near k = (−0.22, 0.38, 0.2): 19.5 mₑ at 8° from [111], 26.9 at 13° from [1−10] and 75 at 18° from c, with a harmonic mean of 29.5. Their density-of-states mass, with all bands and valleys, is 16.1 mₑ. At the edge's own wavevector, the next band lies 0.17 eV lower. Among the states within 0.1 eV of the edge, that vertical distance falls to about 0.05 eV.", "HSE06 puts the valence top near k = (−0.33, 0.33, 0.33), so the holes' masses may differ from these.", "The remaining notes are on the crystal's structure and ground state.", "Its volume ends 5% smaller than in the measured structure from which it began. The calculation leaves out thermal and zero-point expansion."], "on_the_method": {"known_error": "We have no test on crystals of molecules or on bands as narrow as its electrons' and holes', whose masses depend strongly on the functional, and whose real carriers often hop as small polarons."}}, "run_times": {"this_property": ["r²SCAN+rVV10 single point with band energies, 6 runs (42 atoms, 36 k-points): from 12 s (bands at 2 k-points) to 41 s (bands at 320 k-points) on 16 vCPUs, summing to 2.5 min.", "BoltzTraP2, band interpolation and Boltzmann transport (42 atoms, 5 bands, 371 irreducible k-points): 7 s on 4 vCPUs (AMD EPYC).", "Together these used 41 vCPU-minutes."]}}